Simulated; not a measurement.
{"material": "W(110) on ZnGa₂O₄(001) (spinel structure)", "family": "metal films on oxides and halides", "design": {"metal": "W(110)", "substrate": "ZnGa2O4(001)"}, "interface": "W(110) on ZnGa₂O₄(001) (spinel structure)", "metal_structure": "bcc", "model": "A clean film on a clean face, at 0 K. It is strained to a common cell with at least six of its atoms to a layer, and never to a smaller one or a multiple of that, even where the two lattices match, so it usually meets the face at many different sites. The work of adhesion is the work to part them, or twice the metal's surface energy if that is less. The contact angle follows from it by the Young–Dupré equation.", "method": "r²SCAN+rVV10 with PAW at 450 eV, in the DFT code. The learned potential PET-MAD searched for the face's reconstruction and the film's placing, and DFT relaxed the lowest that it found, with the ceramic's lower half held and the film's outer layers rigid. There is no dipole correction. Each material's crystal and surface energy, and an insulator's band edges, were calculated once beforehand, and aren't among this design's timed runs.", "check_against_measurements": {"summary": "The work of adhesion was compared with published wetting, mostly read at second hand (Harding 1970, Ogino 1973, Li 1992, Gladkikh 2015, and others). Nearly all is of liquid drops, whose works were divided by 0.78, the median ratio of the liquids' measured tensions to the calculated surface energies. On 46 pairs, changes were 0.73 J/m² off, against 0.84 for predicting none, but changes of substrate alone were no better than predicting none, and Fe, Co and Ni on silica came out about 1 J/m² too low. So the least change is supported only for a change of metal. A single contact angle, fitted to all pairs, does better, at 0.60. Pairs that reacted in the laboratory were left out, though some are allowed here, such as Ti on MgO. The angle was not scored, and the height and the barrier are unchecked. Three pairs that were found later, on Y₂O₃ and BaTiO₃, were missed by 0.4 to 0.6 J/m², and leave those figures nearly as they are. Only 16 of the listed crystals were compared, so the rest are unchecked, as are films of Sb, Bi and compounds.", "properties": {"work of adhesion": {"bar": "missed, with an error in a change of 0.73 J/m² where at most 0.45 was allowed, and 73% of signs right where 80% were needed", "least_change_taken_as_resolved": "0.8 J/m²"}}, "failed": {"a work of adhesion's change between two substrates": "an error in a change of 0.68 J/m², against a bar of 0.45 and 0.60 for predicting no change"}}, "warnings": ["This face is polar, so half of its outermost plane was moved to the slab's other side. A real one may be compensated otherwise.", "A barrier below about 1 eV may be no barrier at all, since r²SCAN's Fermi level stops near its own conduction edge, which lies up to 0.8 eV below HSE06's."], "work_of_adhesion_J_per_m2": 1.59, "work_to_part_J_per_m2": 1.59, "work_to_part_before_sides_relax_J_per_m2": 2.78, "work_to_part_by_PET_MAD_J_per_m2": 1.12, "given_back_as_sides_relax_J_per_m2": {"film": 0.25, "ceramic": 0.94}, "contact_angle_degrees": 126, "metal_surface_energy_J_per_m2": 3.91, "ceramic_surface_energy_mean_of_both_faces_J_per_m2": 1.59, "first_layer_above_highest_ceramic_atom_angstrom": 1.89, "first_layer_to_nearest_ceramic_atom": {"W–Zn": {"least_angstrom": 2.44, "mean_angstrom": 3.51, "film_atoms": 19, "film_atoms_near_the_least": 4, "near_means_within_angstrom": 0.35}, "W–O": {"least_angstrom": 1.92, "mean_angstrom": 2.66, "film_atoms": 19, "film_atoms_near_the_least": 5, "near_means_within_angstrom": 0.35}, "W–Ga": {"least_angstrom": 2.65, "mean_angstrom": 3.11, "film_atoms": 19, "film_atoms_near_the_least": 9, "near_means_within_angstrom": 0.35}}, "in_the_top_angstrom_of_a_cell_of_the_bare_face": "1 Zn, 8 O and 4 Ga", "area_angstrom2": 138.0, "film_principal_strains": [0.0236, 0.0041], "angle_as_laid_between_film_shortest_in_plane_bond_and_face_shortest_repeat_degrees": 18.4, "k_mesh": [3, 2, 1], "electron_barrier_with_HSE06_edges_eV": 0.81, "ceramic_HSE06_gap_on_its_mesh_eV": 4.47, "barrier_range_over_the_middle_atoms_eV": 0.95, "barrier_definition": "The bulk's HSE06 conduction edge, lined up on the electrostatic potential at the slab's middle atoms, less the slab's r²SCAN+rVV10 Fermi level. The range is the span of those atoms' line-ups. That span is between single sites of a thin, relaxed slab, and isn't the mean's error. In 173 test designs the innermost atoms alone moved the mean by at most about 0.25 eV.", "bulk_HSE06_and_r2SCAN_edges_seconds_on_16_CPUs": 36, "structure_relaxed_by_PET_MAD": {"cell_angstrom": [[5.874, 5.874, 0.0], [-11.747, 11.747, 0.0], [0.0, 0.0, 26.893]], "elements": ["Zn", "Zn", "O", "O", "O", "O", "O", "O", "O", "O", "Ga", "Ga", "Ga", "Ga", "Ga", "Ga", "Ga", "Ga", "O", "O", "O", "O", "O", "O", "O", "O", "Zn", "Zn", "Zn", "Zn", "O", "O", "O", "O", "O", "O", "O", "O", "Ga", "Ga", "Ga", "Ga", "Ga", "Ga", "Ga", "Ga", "O", "O", "O", "O", "O", "O", "O", "O", "Zn", "Zn", "Zn", "Zn", "O", "O", "O", "O", "O", "O", "O", "O", "Ga", "Ga", "Ga", "Ga", "Ga", "Ga", "Ga", "Ga", "O", "O", "O", "O", "O", "O", "O", "O", "Zn", "Zn", "Zn", "Zn", "O", "O", "O", "O", "O", "O", "O", "O", "Ga", "Ga", "Ga", "Ga", "Ga", "Ga", "Ga", "Ga", "O", "O", "O", "O", "O", "O", "O", "O", "Zn", "Zn", "W", "W", "W", "W", "W", "W", "W", "W", "W", "W", "W", "W", "W", "W", "W", "W", "W", "W", "W", "W", "W", "W", "W", "W", "W", "W", "W", "W", "W", "W", "W", "W", "W", "W", "W", "W", "W", "W", "W", "W", "W", "W", "W", "W", "W", "W", "W", "W", "W", "W", "W", "W", "W", "W", "W", "W", "W", "W", "W", "W", "W", "W", "W", "W", "W", "W", "W", "W", "W", "W", "W", "W", "W", "W", "W", "W"], "positions_angstrom": [[2.903, 7.26, 5.5], [-2.971, 13.133, 5.5], [-0.075, 11.529, 5.812], [-5.949, 17.402, 5.812], [0.06, 5.662, 5.837], [-5.813, 11.536, 5.837], [0.049, 8.982, 5.816], [-5.825, 14.856, 5.816], [-0.064, 3.116, 5.792], [-5.938, 8.99, 5.792], [-7.298, 16.054, 5.978], [-1.425, 10.181, 5.978], [-1.386, 4.456, 6.042], [-7.26, 10.33, 6.042], [1.412, 4.307, 5.982], [-4.461, 10.18, 5.982], [1.374, 10.328, 6.044], [-4.499, 16.202, 6.044], [2.925, 5.505, 5.52], [-2.948, 11.378, 5.52], [-2.939, 5.584, 6.001], [-8.812, 11.458, 6.001], [2.936, 3.104, 6.032], [-2.938, 8.978, 6.032], [-2.947, 3.091, 5.965], [-8.821, 8.965, 5.965], [-0.017, 7.323, 6.826], [-5.89, 13.197, 6.826], [-0.024, 1.449, 6.78], [-5.898, 7.323, 6.78], [1.624, 4.416, 7.949], [-4.25, 10.29, 7.949], [-4.261, 4.379, 7.982], [-10.135, 10.252, 7.982], [4.241, 4.427, 7.955], [-1.633, 10.301, 7.955], [-1.622, 4.367, 7.987], [-7.496, 10.241, 7.987], [-8.805, 14.648, 7.93], [-2.932, 8.774, 7.93], [2.927, 8.798, 8.084], [-2.947, 14.672, 8.084], [-2.933, 5.865, 7.937], [-8.807, 11.738, 7.937], [2.926, 5.813, 8.22], [-2.947, 11.686, 8.22], [-1.61, 7.318, 8.068], [-7.484, 13.192, 8.068], [4.234, 7.297, 8.084], [-1.64, 13.171, 8.084], [-4.289, 7.318, 7.998], [-10.163, 13.192, 7.998], [1.628, 7.296, 8.074], [-4.246, 13.17, 8.074], [-0.0, 10.279, 9.057], [-5.874, 16.152, 9.057], [-0.0, 4.405, 9.057], [-5.874, 10.279, 9.057], [-2.935, 8.688, 9.965], [-8.842, 14.548, 9.938], [2.902, 8.616, 10.049], [-2.971, 14.521, 10.024], [-2.971, 5.955, 9.988], [-8.839, 11.867, 9.987], [2.877, 6.0, 10.14], [-2.95, 11.862, 10.145], [1.416, 1.456, 9.948], [-4.48, 7.322, 9.953], [1.433, 7.318, 10.026], [-4.431, 13.218, 10.148], [-1.521, 7.334, 10.034], [-7.348, 13.217, 10.011], [4.387, 7.341, 10.166], [-1.492, 13.214, 10.15], [0.069, 8.638, 10.328], [-5.886, 14.587, 10.207], [-0.03, 2.814, 10.232], [-5.937, 8.719, 10.142], [0.049, 5.976, 10.226], [-5.859, 11.883, 10.234], [-0.076, 0.111, 10.2], [-5.934, 5.966, 10.3], [2.942, 4.298, 11.182], [-2.909, 10.209, 11.285], [-2.851, 4.363, 11.145], [-8.818, 10.226, 11.1], [-1.422, 7.206, 11.945], [-7.279, 13.271, 11.964], [-1.355, 1.433, 12.155], [-7.25, 7.57, 12.108], [1.336, 1.402, 11.912], [-4.608, 7.519, 11.845], [1.12, 7.031, 12.628], [-4.587, 13.351, 12.14], [-0.084, 5.703, 12.14], [-5.869, 11.887, 12.252], [5.799, 5.873, 12.193], [-0.198, 11.967, 12.403], [-0.006, 8.666, 12.294], [-5.885, 14.752, 12.173], [0.062, 2.825, 12.265], [-5.9, 8.994, 12.08], [1.45, 4.288, 12.479], [-4.556, 10.393, 12.472], [1.792, 9.635, 12.574], [-4.532, 16.239, 12.383], [-1.238, 10.212, 12.52], [-7.217, 16.152, 12.408], [-1.238, 4.264, 12.41], [-7.257, 10.454, 12.38], [-3.14, 7.071, 12.852], [-8.853, 12.363, 12.7], [-6.285, 8.41, 14.896], [-7.482, 10.881, 14.608], [-8.686, 13.534, 14.938], [0.286, 1.408, 14.806], [-0.981, 3.945, 14.71], [-2.081, 6.363, 14.974], [-3.467, 8.814, 14.91], [-4.715, 11.176, 14.736], [-5.938, 13.674, 14.822], [-7.178, 16.183, 14.59], [1.785, 4.191, 14.538], [0.645, 6.826, 14.695], [-0.679, 9.191, 14.868], [-1.908, 11.547, 14.805], [-3.164, 13.96, 14.767], [-10.277, 10.637, 14.567], [3.436, 7.04, 14.698], [-3.798, 3.705, 14.448], [-4.951, 6.079, 14.87], [-7.002, 7.111, 16.972], [-8.283, 9.598, 16.888], [-9.456, 12.054, 16.931], [-0.482, 0.006, 16.893], [-1.757, 2.503, 16.877], [-2.939, 4.96, 16.97], [-4.188, 7.452, 17.004], [-5.491, 9.916, 16.94], [-6.684, 12.359, 16.94], [-7.929, 14.894, 16.955], [1.029, 2.819, 16.928], [-0.123, 5.256, 16.93], [-1.383, 7.76, 17.004], [-2.679, 10.236, 16.963], [-3.903, 12.684, 16.929], [-5.161, 15.167, 16.889], [2.614, 5.602, 16.848], [1.383, 8.072, 16.923], [0.158, 10.524, 16.963], [-6.216, 8.52, 19.158], [-7.452, 10.993, 19.158], [-8.689, 13.466, 19.158], [0.276, 1.409, 19.158], [-0.96, 3.882, 19.158], [-2.197, 6.356, 19.158], [-3.434, 8.829, 19.158], [-4.67, 11.302, 19.158], [-5.907, 13.775, 19.158], [-7.143, 16.248, 19.158], [1.822, 4.192, 19.158], [0.585, 6.665, 19.158], [-0.651, 9.138, 19.158], [-1.888, 11.611, 19.158], [-3.124, 14.084, 19.158], [-10.235, 10.684, 19.158], [3.368, 6.974, 19.158], [-3.743, 3.573, 19.158], [-4.979, 6.046, 19.158], [-6.989, 7.128, 21.393], [-8.225, 9.602, 21.393], [-9.462, 12.075, 21.393], [-0.497, 0.018, 21.393], [-1.733, 2.491, 21.393], [-2.97, 4.964, 21.393], [-4.206, 7.438, 21.393], [-5.443, 9.911, 21.393], [-6.68, 12.384, 21.393], [-7.916, 14.857, 21.393], [1.049, 2.8, 21.393], [-0.188, 5.274, 21.393], [-1.424, 7.747, 21.393], [-2.661, 10.22, 21.393], [-3.897, 12.693, 21.393], [-5.134, 15.166, 21.393], [2.595, 5.583, 21.393], [1.358, 8.056, 21.393], [0.122, 10.529, 21.393]]}, "structure_relaxed_by_DFT": {"cell_angstrom": [[5.874, 5.874, 0.0], [-11.747, 11.747, 0.0], [0.0, 0.0, 26.893]], "elements": ["Zn", "Zn", "O", "O", "O", "O", "O", "O", "O", "O", "Ga", "Ga", "Ga", "Ga", "Ga", "Ga", "Ga", "Ga", "O", "O", "O", "O", "O", "O", "O", "O", "Zn", "Zn", "Zn", "Zn", "O", "O", "O", "O", "O", "O", "O", "O", "Ga", "Ga", "Ga", "Ga", "Ga", "Ga", "Ga", "Ga", "O", "O", "O", "O", "O", "O", "O", "O", "Zn", "Zn", "Zn", "Zn", "O", "O", "O", "O", "O", "O", "O", "O", "Ga", "Ga", "Ga", "Ga", "Ga", "Ga", "Ga", "Ga", "O", "O", "O", "O", "O", "O", "O", "O", "Zn", "Zn", "Zn", "Zn", "O", "O", "O", "O", "O", "O", "O", "O", "Ga", "Ga", "Ga", "Ga", "Ga", "Ga", "Ga", "Ga", "O", "O", "O", "O", "O", "O", "O", "O", "Zn", "Zn", "W", "W", "W", "W", "W", "W", "W", "W", "W", "W", "W", "W", "W", "W", "W", "W", "W", "W", "W", "W", "W", "W", "W", "W", "W", "W", "W", "W", "W", "W", "W", "W", "W", "W", "W", "W", "W", "W", "W", "W", "W", "W", "W", "W", "W", "W", "W", "W", "W", "W", "W", "W", "W", "W", "W", "W", "W", "W", "W", "W", "W", "W", "W", "W", "W", "W", "W", "W", "W", "W", "W", "W", "W", "W", "W", "W"], "positions_angstrom": [[2.903, 7.26, 5.5], [-2.971, 13.133, 5.5], [-0.075, 11.529, 5.812], [-5.949, 17.402, 5.812], [0.06, 5.662, 5.837], [-5.813, 11.536, 5.837], [0.049, 8.982, 5.816], [-5.825, 14.856, 5.816], [-0.064, 3.116, 5.792], [-5.938, 8.99, 5.792], [-7.298, 16.054, 5.978], [-1.425, 10.181, 5.978], [-1.386, 4.456, 6.042], [-7.26, 10.33, 6.042], [1.412, 4.307, 5.982], [-4.461, 10.18, 5.982], [1.374, 10.328, 6.044], [-4.499, 16.202, 6.044], [2.925, 5.505, 5.52], [-2.948, 11.378, 5.52], [-2.939, 5.584, 6.001], [-8.812, 11.458, 6.001], [2.936, 3.104, 6.032], [-2.938, 8.978, 6.032], [-2.947, 3.091, 5.965], [-8.821, 8.965, 5.965], [-0.017, 7.323, 6.826], [-5.89, 13.197, 6.826], [-0.024, 1.449, 6.78], [-5.898, 7.323, 6.78], [1.624, 4.416, 7.949], [-4.25, 10.29, 7.949], [-4.261, 4.379, 7.982], [-10.135, 10.252, 7.982], [4.241, 4.427, 7.955], [-1.633, 10.301, 7.955], [-1.622, 4.367, 7.987], [-7.496, 10.241, 7.987], [-8.805, 14.648, 7.93], [-2.932, 8.774, 7.93], [2.927, 8.798, 8.084], [-2.947, 14.672, 8.084], [-2.933, 5.865, 7.937], [-8.807, 11.738, 7.937], [2.926, 5.813, 8.22], [-2.947, 11.686, 8.22], [-1.61, 7.318, 8.068], [-7.484, 13.192, 8.068], [4.234, 7.297, 8.084], [-1.64, 13.171, 8.084], [-4.289, 7.318, 7.998], [-10.163, 13.192, 7.998], [1.628, 7.296, 8.074], [-4.246, 13.17, 8.074], [0.0, 10.279, 9.057], [-5.874, 16.152, 9.057], [0.0, 4.405, 9.057], [-5.874, 10.279, 9.057], [-2.929, 8.695, 9.933], [-8.854, 14.545, 9.927], [2.901, 8.614, 10.032], [-2.978, 14.516, 10.013], [-2.978, 5.964, 9.969], [-8.848, 11.866, 9.97], [2.878, 5.99, 10.121], [-2.95, 11.872, 10.132], [1.402, 1.456, 9.958], [-4.482, 7.334, 9.946], [1.436, 7.306, 10.072], [-4.441, 13.222, 10.158], [-1.507, 7.343, 10.033], [-7.358, 13.218, 10.017], [4.381, 7.336, 10.178], [-1.496, 13.216, 10.172], [0.07, 8.643, 10.302], [-5.898, 14.582, 10.179], [-0.04, 2.8, 10.206], [-5.958, 8.711, 10.114], [0.03, 5.98, 10.191], [-5.865, 11.9, 10.2], [-0.074, 0.118, 10.177], [-5.931, 5.975, 10.282], [2.926, 4.3, 11.188], [-2.902, 10.216, 11.28], [-2.865, 4.37, 11.127], [-8.826, 10.216, 11.086], [-1.423, 7.218, 11.925], [-7.31, 13.267, 11.952], [-1.394, 1.414, 12.145], [-7.246, 7.56, 12.122], [1.318, 1.402, 11.921], [-4.584, 7.57, 11.809], [1.165, 7.019, 12.501], [-4.602, 13.37, 12.136], [-0.101, 5.701, 12.133], [-5.885, 11.887, 12.241], [5.789, 5.868, 12.201], [-0.176, 11.942, 12.391], [0.028, 8.673, 12.294], [-5.912, 14.772, 12.156], [0.038, 2.83, 12.267], [-5.879, 9.012, 12.072], [1.423, 4.284, 12.441], [-4.555, 10.431, 12.382], [1.801, 9.627, 12.527], [-4.532, 16.234, 12.328], [-1.258, 10.216, 12.467], [-7.223, 16.164, 12.354], [-1.256, 4.264, 12.334], [-7.257, 10.455, 12.298], [-3.147, 7.017, 12.796], [-8.875, 12.306, 12.678], [-6.284, 8.408, 14.796], [-7.464, 10.886, 14.594], [-8.657, 13.528, 14.853], [0.315, 1.434, 14.741], [-0.969, 3.942, 14.663], [-2.066, 6.37, 14.89], [-3.46, 8.796, 14.844], [-4.686, 11.175, 14.678], [-5.896, 13.674, 14.756], [-7.18, 16.186, 14.578], [1.806, 4.191, 14.517], [0.661, 6.82, 14.622], [-0.661, 9.193, 14.8], [-1.908, 11.561, 14.769], [-3.131, 13.971, 14.671], [-10.265, 10.64, 14.557], [3.464, 7.051, 14.592], [-3.747, 3.691, 14.417], [-4.916, 6.071, 14.787], [-7.0, 7.105, 16.891], [-8.253, 9.584, 16.823], [-9.444, 12.052, 16.854], [-0.479, 0.009, 16.823], [-1.725, 2.505, 16.805], [-2.918, 4.961, 16.897], [-4.176, 7.447, 16.916], [-5.467, 9.901, 16.869], [-6.665, 12.342, 16.861], [-7.906, 14.893, 16.874], [1.056, 2.822, 16.861], [-0.105, 5.27, 16.853], [-1.353, 7.758, 16.919], [-2.662, 10.23, 16.897], [-3.894, 12.672, 16.857], [-5.134, 15.157, 16.824], [2.63, 5.605, 16.783], [1.414, 8.071, 16.833], [0.185, 10.522, 16.884], [-6.196, 8.518, 19.08], [-7.433, 10.991, 19.08], [-8.669, 13.464, 19.08], [0.296, 1.407, 19.08], [-0.941, 3.88, 19.08], [-2.177, 6.354, 19.08], [-3.414, 8.827, 19.08], [-4.65, 11.3, 19.08], [-5.887, 13.773, 19.08], [-7.124, 16.246, 19.08], [1.842, 4.19, 19.08], [0.605, 6.663, 19.08], [-0.632, 9.136, 19.08], [-1.868, 11.609, 19.08], [-3.105, 14.082, 19.08], [-10.215, 10.682, 19.08], [3.387, 6.972, 19.08], [-3.723, 3.571, 19.08], [-4.96, 6.044, 19.08], [-6.969, 7.126, 21.315], [-8.206, 9.6, 21.315], [-9.442, 12.073, 21.315], [-0.477, 0.016, 21.315], [-1.714, 2.489, 21.315], [-2.95, 4.962, 21.315], [-4.187, 7.436, 21.315], [-5.423, 9.909, 21.315], [-6.66, 12.382, 21.315], [-7.896, 14.855, 21.315], [1.069, 2.798, 21.315], [-0.168, 5.272, 21.315], [-1.404, 7.745, 21.315], [-2.641, 10.218, 21.315], [-3.878, 12.691, 21.315], [-5.114, 15.164, 21.315], [2.614, 5.581, 21.315], [1.378, 8.054, 21.315], [0.141, 10.527, 21.315]]}, "run_times": ["search of a film's placings with PET-MAD (188 atoms): 330 s on 16 vCPUs (AMD EPYC).", "r²SCAN+rVV10 relaxation of a slab, 6 runs (76 to 188 atoms): 46 to 3,498 s each on 16 vCPUs (AMD EPYC, Intel Xeon).", "r²SCAN+rVV10 levels of a slab (188 atoms): 443 s on 16 vCPUs (Intel Xeon)."]}